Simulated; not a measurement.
{"formula": "LaCo2Sn2", "space_group": "P4/nmm", "property": "relaxed structure and formation energy", "method": {"name": "r²SCAN", "program": "dft", "known_error": "On magnetic metals in our tests, it missed measured formation enthalpies by 0.08 eV per atom and volumes by 2% on average. Its competing phases and elements may have used any of our builds. Put on one zero, their energies agreed within 0.13 meV per atom in nine of ten, but about one magnetic run in fifty ended in another state."}, "notes": ["A learned potential took the relaxation's first steps, and DFT finished it. No distortion of lower symmetry was looked for, except any that an order of spins or orbitals brings, so the crystal may be unstable against one.", "The values with spin–orbit coupling rest on a further run, with no atom moved and the spins started along c. All the others leave it out.", "The hull is built from a list of measured and predicted phases of these elements, in the same method. Most of those were relaxed by a learned potential and then loosely by DFT, which in a few left the potential's cell as it was.", "In our tests the cohesive energies of 22 transition metals missed by 0.4 eV per atom on average, and a compound carries its elements' errors in proportion.", "The states at the Fermi level are averaged over about 0.1 eV.", "A label such as Co1 counts that element's sites, in the structure's order.", "The formation energy is relative to double hcp La, ferromagnetic fcc Co (lower in r²SCAN than its usual form) and grey Sn.", "r²SCAN puts the magnetic metals Cr, Fe and Co too low in energy beside many of their compounds, so one that has been made can seem unstable, most of all where that element is among its competing phases. In our tests, the formation energies of CoSb, Co₂P, Zr₂Co, HfCo₂, FeGe, FeSi and Cr₃Si lay about 0.1 to 0.2 eV per atom above measured ones, but those of Pt's alloys with Cr or Fe (CrPt₃, FePt, FePt₃ and Fe₃Pt) lay about as far below. r²SCAN puts grey tin, the reference for Sn, about 0.1 eV per atom too far below white tin, the metal (against the real difference in Mehl et al., arXiv:2010.07168). So a metal's formation energy can be about 0.1 eV too high for each Sn atom, as our fit to measured intermetallics also finds, with a wide scatter. That changes its energy above the hull only where elemental Sn is a competing phase.", "r²SCAN can give a metal moments that are too large, or that the real one lacks, and can choose the wrong order."], "caution": "Some of these results are doubtful; see the notes after them.", "values": {"formation_energy_eV_per_atom": -0.293, "energy_above_hull_meV_per_atom": 143, "cohesive_energy_eV_per_atom": 4.27, "band_gap_eV": 0.0, "states_at_fermi_level_per_eV_per_atom": 0.63, "unenhanced_sommerfeld_coefficient_mJ_per_K2_per_mol_of_atoms": 1.48, "density_g_per_cm3": 7.74, "volume_Å3_per_atom": 21.22, "magnetic_order": "antiferromagnetic", "kind_of_order_is_decided_in_this_method": true, "net_moment_μB_per_formula_unit": 0.0, "formation_energy_with_spin_orbit_eV_per_atom": -0.293, "band_gap_with_spin_orbit_eV": 0.0, "states_at_fermi_level_with_spin_orbit_per_eV_per_atom": 0.63, "dimensions_of_bonding": 3, "is_polar": false, "nearest_neighbours_Å": {"Co–Sn": 2.58, "La–Co": 3.34}, "neighbours": {"La": "8 Co (4 at 3.34 and 4 at 3.50 Å) and 8 Sn (4 at 3.40 and 4 at 3.55 Å) [1 more Sn at 3.75 Å]", "Co1": "4 Sn at 2.60 Å, 4 Co at 3.20 Å and 4 La at 3.34 Å", "Co2": "5 Sn (1 at 2.58 and 4 at 2.62 Å) and 4 La at 3.50 Å", "Sn1": "4 Co at 2.62 Å, 4 Sn at 3.20 Å and 4 La at 3.55 Å [distorted cuboctahedron]", "Sn2": "5 Co (1 at 2.58 and 4 at 2.60 Å) and 4 La at 3.40 Å [1 more La at 3.75 Å]"}, "lowest_mixture_of_other_formulas": [{"formula": "Co", "share_of_atoms": 0.4}, {"formula": "La3Sn5", "space_group": "Fdd2", "share_of_atoms": 0.32, "formation_energy_eV_per_atom": -0.801, "structure_is_by_analogy": true}, {"formula": "La2Sn5", "space_group": "Cmmm", "share_of_atoms": 0.28, "formation_energy_eV_per_atom": -0.641, "structure_is_from": "the Materials Project"}], "energy_above_that_mixture_meV_per_atom": 143}, "structure": {"origin_choice": 2, "cell": {"a": 4.522, "c": 10.378}, "sites": [["La", "2c", 0.25, 0.25, 0.2363], ["Co", "2a", 0.75, 0.25, 0], ["Co", "2c", 0.25, 0.25, 0.6267], ["Sn", "2b", 0.75, 0.25, 0.5], ["Sn", "2c", 0.25, 0.25, 0.8754]], "relaxed_in": "r²SCAN", "before_relaxation": {"source": "a calculated one from the Alexandria database", "space_group": "P4/nmm", "origin_choice": 2, "cell": {"a": 4.507, "c": 10.059}, "sites": [["La", "2c", 0.25, 0.25, 0.2386], ["Co", "2a", 0.75, 0.25, 0], ["Co", "2c", 0.25, 0.25, 0.6271], ["Sn", "2b", 0.75, 0.25, 0.5], ["Sn", "2c", 0.25, 0.25, 0.8773]]}}, "notes_on_the_results": {"notes": ["Another structure of this formula, one built by analogy with a form of LaCo₂Ge₂, in space group I4/mmm, lies 13 meV per atom below the crystal. That structure has a formation energy of −0.305 eV per atom and 21.4 Å³ per atom, and is listed with 5 atoms in its primitive cell. On its own mesh of k-points, that structure's gap is zero in r²SCAN.", "The relaxed crystal is itself among the listed phases, one built by analogy with a form of LaNi₂Sn₂.", "In its magnetic order, a distortion strains the crystal by up to 0.8% and shifts atoms by up to 0.02 Å, which is averaged out in the structure that is given."]}, "run_times": {"relaxation_and_ground_state": ["The learned potential PET-OMat, first guess at the structure, which DFT may not use (10 atoms): 8 s on 4 vCPUs (Intel Xeon).", "r²SCAN single point, 10 runs (10 atoms): from 14 s (216 k-points, light settings) to 95 s (216 k-points, spin-polarised, light settings) on 4 vCPUs (Intel Xeon), summing to 9.2 min.", "r²SCAN single point, 15 runs (spin-polarised): from 12 s (20 atoms, 100 k-points, light settings) to 44 s (20 atoms, 128 k-points, light settings) on 16 vCPUs, summing to 6.9 min.", "r²SCAN relaxation, 3 runs (spin-polarised): from 41 s (10 atoms, 196 k-points, 9 steps) to 60 s (20 atoms, 96 k-points, 7 steps) on 16 vCPUs (Intel Xeon), summing to 2.5 min.", "r²SCAN single point (10 atoms, 200 k-points, spin-polarised, light settings): 9.2 min on 4 vCPUs (Intel Xeon).", "r²SCAN single point with band energies (20 atoms, 216 k-points, bands at 164 k-points, spin-polarised): 3.7 min on 16 vCPUs (Intel Xeon).", "r²SCAN single point with density of states (20 atoms, 60 k-points, 480-point k-mesh for the density of states, spin-polarised): 1.8 min on 16 vCPUs (Intel Xeon).", "r²SCAN+SOC single point with density of states (20 atoms, 60 k-points, 480-point k-mesh for the density of states): 4.2 min on 16 vCPUs (AMD EPYC).", "Together these used 6.3 vCPU-hours."]}}